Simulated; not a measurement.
{"what": "The passage of one B atom through monolayer h-BN with a 21.8° tilt boundary of pentagons and heptagons, with B–B bonds.", "series": ["Non-metal atoms through monolayer h-BN with a 21.8° tilt boundary of pentagons and heptagons, with B–B bonds (the atom changes)", "B atoms through openings in monolayer h-BN (the opening changes)"], "method": "Plane-wave PAW DFT in VASP 6.6.1, with Gaussian smearing of 0.01 eV, and a correction of the energy for the cell's dipole. Structures, and every value that names no other method, are from r²SCAN+rVV10 on Γ alone, at its own lattice constant. Structures, paths and vibrations are on quicker settings (450 eV, coarser grids and softer datasets), and the values under energies are single points at 500 eV. At each minimum and top the next lower total moment was tried too. So was the next higher, if the free guest and the empty sheet have that much, if moments were opposed, or if the gap for turning a spin was under 1.2 eV. Where a low-lying state had two or more unpaired electrons on separate atoms, one start with those opposed was tried as well. The values of HSE06+D3(BJ), rev-vdW-DF2, RPBE+D3(0) are single points at those structures, from r²SCAN+rVV10's lowest spin state and any of another total within 0.4 eV, and not their own minima or saddles. D3 is added by the library dftd3, with no three-body term. The periodic cell is neutral, with one guest, and the sheet free-standing, with no substrate or field. Spin is collinear, with no spin–orbit coupling. Energies are static, with no zero-point or thermal terms, except where they say so.", "search": "The learned potential PET-MAD-S 1.6 proposed the structures: it dropped the atom on up to ten spots of each face (or of one, where they're alike) and put it at 16 random places in the sheet, all within 2.3 Å of the defect's middle. The minima and tops given here were then relaxed in r²SCAN+rVV10, with every atom free and the cell fixed, by our own optimiser. A hop's images were roughly relaxed across it, each with a spring to its proposed place, and its saddle was then converged with no spring. A saddle's order was tested only in the guest's own vibrations. The atom was also dropped into the widest channel in r²SCAN+rVV10 itself, and straight over the potential's best landing if that lay within the sheet and no other drop had reached it. The path is the lowest over all those hops, which may be joined through copies by symmetry. Hops that looked far lower than the highest weren't climbed. No path was tried on which the atom stays behind in place of one of the sheet's, or carries one away, so a lower route may exist.", "lab_check": "This kind missed its only measured barrier: r²SCAN+rVV10 gives 4.2 eV for H through flat graphene, four times the 1.0 eV that one lab infers for it (Sun et al., arXiv:1912.09220), perhaps of another process. H's binding to graphene is within 3% of a value inferred from its lifetime on graphite, and Si's bond in graphene's vacancy within 4% of its imaged length. Six of seven observed sites or moments are right. The exception is H on h-BN, which is seen on B in a thin film, and here rests unbonded. Nothing is checked for the chalcogenides, or for a barrier at a defect.", "known_errors": "The search can miss a lower path or minimum. Two random cases that were searched again, harder and from another seed, gave the same within 1 meV, which is too few to say how often. The cell's size is still untested for atoms. The other functionals are at the main one's lattice constant, so part of their spread is strain. In graphene and h-BN, RPBE gains about 0.8 eV for each Å by which the sheet's bonds lengthen in all, which can be most of a low barrier, and rev-vdW-DF2 a third of that. ", "definitions": "A minimum counts if the guest has pulled none of the sheet's atoms from its place and lies within 3.1 Å of the defect's axis, or else only where no other was found. A landing is the lowest such one that an atom dropped from that side relaxed into, which can lie within the sheet, or any lower one on the paths at over 0.5 Å from the middle on that side, if the way from there has the same top. A barrier is the path's top over that landing, so it leaves out the energy to get away again afterwards. The binding energy is the free atom's and the empty sheet's, less that of the deepest minimum that counts, which needn't lie on the path. A height is over the sheet's middle plane, as that lies about the atom. ", "empty_sheet": {"cell": "B48N48", "lattice_constant_A": 2.498, "faces_are_alike": false, "widest_straight_channel_radius_to_the_nuclei_A": 1.59, "buckling_A": 2.22, "cell_moment_muB": 0, "gap_between_the_cells_levels_at_Γ_eV": {"r²SCAN+rVV10": 3.36, "HSE06+D3(BJ)": 4.17}, "about": "The cell holds two opposed boundaries, 9.7 Å apart. Its sides were relaxed beforehand in another program (our DFT code), and scaled to this lattice constant. The second boundary has the other element's like bonds, and the gap can be its."}, "free_atom_moment_muB": {"r²SCAN+rVV10": 1.0, "HSE06+D3(BJ)": 1.0, "rev-vdW-DF2": 1.0, "RPBE+D3(0)": 1.0}, "outcome": "In r²SCAN+rVV10 no hump of the path rises 0.02 eV over its highest minimum, so that minimum is given as its top. In r²SCAN+rVV10 the top lies 2.1 eV under the free atom, so the barrier and any rate are only those of moving between two bound sites, and not of getting free. In r²SCAN+rVV10 the opening holds the atom 2.2 eV more tightly than the perfect sheet's face does, so getting away costs more than passing. The guest is one of the sheet's own elements, so it can fill an empty site, or change places with one of the sheet's atoms. Only its own passage was searched, and such an exchange may be far easier, so no rate is given.", "energies": {"barrier_from_above_eV": {"r²SCAN+rVV10": 0.73, "HSE06+D3(BJ)": 0.69, "rev-vdW-DF2": 0.75, "RPBE+D3(0)": 0.79}, "barrier_from_below_eV": {"r²SCAN+rVV10": 0.0, "HSE06+D3(BJ)": 0.0, "rev-vdW-DF2": 0.0, "RPBE+D3(0)": 0.0}, "binding_energy_eV": {"r²SCAN+rVV10": 2.88, "HSE06+D3(BJ)": 2.8, "rev-vdW-DF2": 2.8, "RPBE+D3(0)": 2.74}, "top_over_the_free_atom_eV": {"r²SCAN+rVV10": -2.14, "HSE06+D3(BJ)": -2.11, "rev-vdW-DF2": -2.05, "RPBE+D3(0)": -1.95}, "deepest_minimum_over_an_adatom_on_the_perfect_sheet_eV": {"r²SCAN+rVV10": -2.24, "HSE06+D3(BJ)": -2.21, "rev-vdW-DF2": -2.14, "RPBE+D3(0)": -2.17}, "top_over_an_adatom_on_the_perfect_sheet_eV": {"r²SCAN+rVV10": -1.51, "HSE06+D3(BJ)": -1.51, "rev-vdW-DF2": -1.39, "RPBE+D3(0)": -1.38}}, "agreement": {"barrier_from_above": "The 4 functionals span 0.10 eV (14% of r²SCAN+rVV10's value), and agree on the sign.", "binding_energy": "The 4 functionals span 0.14 eV (5% of r²SCAN+rVV10's value), and agree on the sign.", "top_over_the_free_atom": "The 4 functionals span 0.19 eV (9% of r²SCAN+rVV10's value), and agree on the sign."}, "landing_from_above": {"height_A": 1.11, "nearest_neighbours_A": {"N": [1.4], "B": [1.64]}, "moment_in_the_guest's_paw_sphere_muB": 0.35, "guest_bader_charge_e": 0.78, "largest_move_of_a_sheet_atom_A": 1.09, "sheet_bonds_opened": ["B–N from 1.52 to 2.56 Å"], "cell_moment_muB": {"r²SCAN+rVV10": 1.0, "HSE06+D3(BJ)": 1.0, "rev-vdW-DF2": 1.0, "RPBE+D3(0)": 1.0}, "gap_between_the_cells_levels_at_Γ_eV": {"r²SCAN+rVV10": 1.74, "HSE06+D3(BJ)": 2.37}}, "landing_from_below": {"height_A": -0.9, "nearest_neighbours_A": {"N": [1.4], "B": [1.61]}, "moment_in_the_guest's_paw_sphere_muB": 0.34, "guest_bader_charge_e": 0.59, "largest_move_of_a_sheet_atom_A": 0.82, "sheet_bonds_opened": ["B–N from 1.52 to 2.48 Å"], "cell_moment_muB": {"r²SCAN+rVV10": 1.0, "HSE06+D3(BJ)": 1.0, "rev-vdW-DF2": 1.0, "RPBE+D3(0)": 1.0}, "gap_between_the_cells_levels_at_Γ_eV": {"r²SCAN+rVV10": 1.79, "HSE06+D3(BJ)": 2.41}}, "top_of_the_path": {"height_A": -0.9, "nearest_neighbours_A": {"N": [1.4], "B": [1.61]}, "moment_in_the_guest's_paw_sphere_muB": 0.34, "guest_bader_charge_e": 0.59, "largest_move_of_a_sheet_atom_A": 0.82, "sheet_bonds_opened": ["B–N from 1.52 to 2.48 Å"], "cell_moment_muB": {"r²SCAN+rVV10": 1.0, "HSE06+D3(BJ)": 1.0, "rev-vdW-DF2": 1.0, "RPBE+D3(0)": 1.0}, "gap_between_the_cells_levels_at_Γ_eV": {"r²SCAN+rVV10": 1.79, "HSE06+D3(BJ)": 2.41}, "energy_of_deforming_the_sheet_alone_eV": 4.29}, "path": {"about": "From above to below, in r²SCAN+rVV10 on the quicker settings. Energies count from the landing from above, and the images' include the smearing's entropy. Images are only roughly relaxed, on springs, and can lie a few per cent over a saddle. Of two humps in a hop that mirror each other only one was climbed.", "steps": [{"minimum_eV": 0.0, "height_A": 1.11, "nearest_neighbours_A": {"N": [1.4], "B": [1.64]}}, {"hop": "climbed", "top_eV": "at one of its ends", "images_height_A": [1.11, 0.83, 0.52, 0.23, -0.11, -0.4, -0.66, -0.9], "images_eV": [0.0, 0.19, 0.56, 0.69, 0.7, 0.72, 0.74, 0.74], "images_cell_moment_muB": [1.0, 1.0, 1.0, 1.0, 1.0, 1.0, 1.0, 1.0]}, {"minimum_eV": 0.74, "height_A": -0.9, "nearest_neighbours_A": {"N": [1.4], "B": [1.61]}}], "crosses_this_far_from_the_axis_A": 0.6}, "structures": {"about": "Cartesian positions in Å, from r²SCAN+rVV10, of the guest and then of 30 of the sheet's atoms about its way.", "cell": [[13.246, 0.0, 0.0], [0.0, 19.322, 0.0], [0.0, 0.0, 14.0]], "empty": ["N 2.84 1.18 1.13", "B 0.93 -3.14 0.42", "B 1.44 0.83 1.06", "B 1.44 -0.83 1.06", "N 0.45 -1.79 0.73", "B 3.67 0.00 1.07", "N 2.84 -1.18 1.12", "N 2.35 -3.44 0.37", "B 3.33 -2.42 0.67", "B -0.96 -1.41 0.69", "N -3.78 -1.18 1.12", "B -3.30 -2.42 0.67", "N -1.87 -2.55 0.50", "B -2.95 0.00 1.06", "N -1.51 0.00 0.83", "N -3.78 1.18 1.13", "B -3.30 2.42 0.67", "N 0.00 -4.19 0.12", "B -1.41 -3.88 0.18", "N -1.87 2.55 0.50", "B -1.41 3.88 0.18", "N 0.45 1.79 0.73", "B -0.96 1.41 0.69", "B -5.18 -0.83 1.06", "B -5.18 0.83 1.06", "N -4.27 -3.44 0.37", "B 0.93 3.14 0.42", "N 0.00 4.19 0.12", "N 2.35 3.44 0.37", "B 3.33 2.42 0.67"], "landing_from_above": ["B -0.92 -0.49 2.38", "N 2.79 1.16 1.06", "B 1.01 -3.31 0.66", "B 1.38 0.84 1.20", "B 1.43 -0.92 1.25", "N 0.55 -2.06 1.18", "B 3.65 0.00 0.96", "N 2.84 -1.19 1.06", "N 2.41 -3.51 0.41", "B 3.35 -2.44 0.65", "B -0.82 -1.94 1.63", "N -3.72 -1.14 1.29", "B -3.25 -2.49 1.08", "N -1.84 -2.86 1.17", "B -2.99 0.14 1.35", "N -1.60 0.49 1.64", "N -3.85 1.25 1.07", "B -3.35 2.52 0.72", "N 0.04 -4.35 0.40", "B -1.38 -4.08 0.57", "N -1.93 2.76 0.73", "B -1.44 4.03 0.27", "N 0.41 1.92 1.04", "B -1.03 1.74 1.16", "B -5.13 -0.82 1.04", "B -5.21 0.84 0.91", "N -4.23 -3.48 0.63", "B 0.91 3.23 0.57", "N -0.02 4.28 0.22", "N 2.33 3.48 0.41", "B 3.28 2.42 0.64"], "landing_from_below": ["B -0.87 -0.26 -0.02", "N 2.77 1.13 0.90", "B 1.02 -3.38 0.63", "B 1.35 0.82 1.01", "B 1.42 -0.94 1.00", "N 0.54 -2.06 0.89", "B 3.64 -0.03 0.87", "N 2.84 -1.22 0.97", "N 2.43 -3.60 0.52", "B 3.35 -2.49 0.66", "B -0.80 -1.81 0.41", "N -3.69 -1.10 0.81", "B -3.24 -2.43 0.50", "N -1.84 -2.77 0.47", "B -2.98 0.15 1.09", "N -1.58 0.49 0.92", "N -3.85 1.26 1.36", "B -3.37 2.60 1.18", "N 0.04 -4.41 0.32", "B -1.38 -4.11 0.29", "N -1.94 2.89 1.24", "B -1.45 4.16 0.79", "N 0.42 1.95 1.08", "B -1.02 1.80 1.15", "B -5.13 -0.80 0.81", "B -5.21 0.86 1.08", "N -4.23 -3.45 0.24", "B 0.92 3.29 0.79", "N -0.02 4.38 0.61", "N 2.33 3.52 0.58", "B 3.27 2.43 0.67"], "top_of_the_path": ["B -0.87 -0.26 -0.02", "N 2.77 1.13 0.90", "B 1.02 -3.38 0.63", "B 1.35 0.82 1.01", "B 1.42 -0.94 1.00", "N 0.54 -2.06 0.89", "B 3.64 -0.03 0.87", "N 2.84 -1.22 0.97", "N 2.43 -3.60 0.52", "B 3.35 -2.49 0.66", "B -0.80 -1.81 0.41", "N -3.69 -1.10 0.81", "B -3.24 -2.43 0.50", "N -1.84 -2.77 0.47", "B -2.98 0.15 1.09", "N -1.58 0.49 0.92", "N -3.85 1.26 1.36", "B -3.37 2.60 1.18", "N 0.04 -4.41 0.32", "B -1.38 -4.11 0.29", "N -1.94 2.89 1.24", "B -1.45 4.16 0.79", "N 0.42 1.95 1.08", "B -1.02 1.80 1.15", "B -5.13 -0.80 0.81", "B -5.21 0.86 1.08", "N -4.23 -3.45 0.24", "B 0.92 3.29 0.79", "N -0.02 4.38 0.61", "N 2.33 3.52 0.58", "B 3.27 2.43 0.67"]}, "run_times": ["r²SCAN+rVV10 relaxations of the perfect sheet's unit in VASP, at eight lattice constants (2 atoms): 412 s on 8 vCPUs (AMD EPYC).", "r²SCAN+rVV10 relaxation in VASP, with any trials of other spin states, 8 runs (96 to 97 atoms): 360 to 12,309 s each on 16 vCPUs (AMD EPYC, Intel Xeon).", "a search for resting places and paths, by the learned potential PET-MAD-S 1.6 (97 atoms): 193 s on 8 vCPUs (Intel Xeon).", "r²SCAN+rVV10 relaxation of one image across its path, in VASP, 10 runs (97 atoms): 789 to 4,503 s each on 16 vCPUs (AMD EPYC, Intel Xeon).", "r²SCAN+rVV10 search for a saddle in VASP, with the guest's vibrations and any trials of other spin states there (97 atoms): 7,043 s on 16 vCPUs (AMD EPYC).", "single points in VASP, with any trials of other spin states, by r²SCAN+rVV10, rev-vdW-DF2, RPBE+D3(0), 3 runs (96 to 97 atoms): 443 to 1,512 s each on 16 vCPUs (AMD EPYC, Intel Xeon).", "single points in VASP, with any trials of other spin states, by r²SCAN+rVV10, HSE06+D3(BJ), 3 runs (96 to 97 atoms): 779 to 1,124 s each on 32 vCPUs (AMD EPYC, Intel Xeon).", "single points in VASP, with any trials of other spin states, by r²SCAN+rVV10 (96 atoms): 426 s on 16 vCPUs (AMD EPYC).", "single points in VASP, with any trials of other spin states, by r²SCAN+rVV10, rev-vdW-DF2, RPBE+D3(0) (1 atoms): 1,073 s on 8 vCPUs (AMD EPYC).", "single points in VASP, with any trials of other spin states, by r²SCAN+rVV10, HSE06+D3(BJ) (1 atoms): 645 s on 8 vCPUs (AMD EPYC).", "single points in VASP, with any trials of other spin states, by r²SCAN+rVV10 (1 atoms): 112 s on 8 vCPUs (AMD EPYC)."]}